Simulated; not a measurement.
{"formula": "Ba2CeYO5", "space_group": "Cmc2_1", "property": "orbital make-up of the electronic states", "method": {"name": "r²SCAN+U (U = 1 eV on Ce), with Löwdin's projections of the states", "program": "dft", "known_error": "We haven't tested it with a U on an f shell, and without a U another choice of orbitals often changes a share by 10 to 60% of itself, and typically moves a centre by 0.1 eV, or by 0.3 for an early metal's d and 0.7 for a metal's p."}, "notes": ["The DFT code projects the states on free atoms' orbitals, made orthogonal by Löwdin's method, and our own script averages over energy, so counts and shares are approximate.", "A shell's centre is the mean energy of the middle 80% of its filled states, over all its element's atoms, and its marks are the means around their 10% and 90% points. Its count includes its share of the bonds, so a formally empty shell has one too.", "What a shell has below the lowest energy that is counted, as in the 2s bands of N, O and F, is left out, so its count can be short.", "Energies are from the valence-band top, and states are counted down to −12 eV, or −17 for Ba 5p. A shell may have gaps between its marks, so its centre is a mean and needn't be a level. Weight in a distant band can pull a mark far out, and the centre too.", "The U lowers the filled states of the shell that it acts on and raises the empty ones, so these figures depend on its size.", "The shares of the highest filled and the lowest empty state are means over any states that are degenerate with them. Those within 0.3 eV can differ, since a flatter band nearby can outweigh that state.", "The rest of the states lies in shells that aren't named, such as most elements' outer s, or in no orbital, as between the atoms. Most metals' empty p shells aren't projected on, so their neighbours' counts and shares take in part of that weight.", "The empty d shell of Ba is projected on for the shares, and not for the counts.", "The d shells of Ba, Ce and Y are wide enough to take in part of the neighbours' states, so their weight in the filled states can be too high.", "These states are calculated without spin–orbit coupling, which would split Ba 5p and Ce 4f.", "The remaining notes are on the crystal's structure and ground state.", "In our tests on UO₂, CeO₂ and CeF₃, the gap in r²SCAN+U was about 1 to 3 eV too narrow (against the measured gaps in Chen and Kaltsoyannis, J. Phys. Chem. C 126, 11426, 2022; Lukens et al., Chemical Science, 2023; and Itoh et al., Journal of Luminescence, 2009).", "r²SCAN+U can choose the wrong magnetic order, or give one to a crystal that really has none."], "caution": "The crystal's structure or ground state is in some doubt; see the notes after the results.", "structure": {"cell": {"a": 3.678, "b": 15.106, "c": 11.536}, "sites": [["Ba", "4a", 0, 0.1132, 0], ["Ba", "4a", 0, 0.1374, 0.4199], ["Ce", "4a", 0, 0.4744, 0.2312], ["Y", "4a", 0, 0.2252, 0.6906], ["O", "4a", 0, 0.0756, 0.6441], ["O", "4a", 0, 0.2746, 0.0604], ["O", "4a", 0, 0.3107, 0.3098], ["O", "4a", 0, 0.3719, 0.6963], ["O", "4a", 0, 0.4965, 0.9211]], "relaxed_in": "r²SCAN+U (U = 1 eV on Ce)", "starting_structure": "a calculated one from the Alexandria database"}, "values": {"filled_shells": {"Ba 5p": {"electrons_per_atom": 5.8, "centre_eV": -13.29, "lower_mark_eV": -13.7, "upper_mark_eV": -12.5}, "Ce 5d": {"electrons_per_atom": 1.4, "centre_eV": -4.48, "lower_mark_eV": -5.3, "upper_mark_eV": -3.1}, "Ce 4f": {"electrons_per_atom": 1.1, "centre_eV": -0.66, "lower_mark_eV": -4.0, "upper_mark_eV": 0.0}, "Y 4d": {"electrons_per_atom": 1.2, "centre_eV": -4.21, "lower_mark_eV": -5.1, "upper_mark_eV": -3.3}, "O 2p": {"electrons_per_atom": 5.0, "centre_eV": -3.77, "lower_mark_eV": -4.9, "upper_mark_eV": -2.9}}, "shares_within_0.3_eV_of_the_valence_band_top_percent": {"Ce 4f": 86, "Ce 5d": 4, "Ba 5d": 3, "O 2p": 2, "Y 4d": 1, "the rest": 4}, "shares_within_0.3_eV_of_the_conduction_band_bottom_percent": {"Ba 5d": 50, "Ce 4f": 18, "Y 4d": 17, "Ce 5d": 4, "O 2p": 4, "the rest": 7}, "shares_of_the_highest_filled_state_percent": {"Ce 4f": 89, "Ce 5d": 3, "O 2p": 2, "Ba 5d": 2, "Y 4d": 1, "the rest": 3}, "shares_of_the_lowest_empty_state_percent": {"Ba 5d": 51, "Ce 4f": 19, "Y 4d": 18, "O 2p": 3, "Ce 5d": 3, "the rest": 6}}, "ground_state": {"method": "r²SCAN+U", "program": "dft", "energy_above_hull_meV_per_atom": 96, "magnetic_order": "antiferromagnetic"}, "notes_on_the_results": {"notes": ["The highest energy at which Ba 5p holds most of the states is −12.81 eV, and the next band begins 7.25 eV above that.", "The remaining notes are on the crystal's structure and ground state.", "The electrons with a U may settle in several states, and this is the lowest that a search found in this cell."]}, "run_times": {"this_property": ["r²SCAN+U single point with density of states, 2 runs (36 atoms, 48 k-points, 320-point k-mesh for the density of states, spin-polarised): 5.0 to 9.6 min each on 16 vCPUs.", "Of these, the runs added for the analysis of the shells (methods run: r²SCAN+U) used 79 vCPU-minutes.", "Of these, the runs added for the analysis of the band edges (methods run: r²SCAN+U) used 2.6 vCPU-hours.", "A calculation may also rest on runs that weren't added for it."]}}